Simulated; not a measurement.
{"formula": "Ru2HfSn", "space_group": "Fm-3m", "property": "a structure, formation energy and energy above competing phases from up to four learned potentials", "method": {"name": "a look by learned potentials, starting from the crystal as relaxed in r²SCAN", "program": "UPET 0.3.1; MACE 0.3.16; ASE 3.30", "run_in": "the learned potential PET-MAD", "as_run": ["Learned potentials relaxed the crystal again, with its symmetry kept, so the structure and all values here come from their relaxations and not from DFT's. They give no moments and no gap. This is PET-MAD's structure."], "in_general": "Up to four learned potentials, and not DFT, relax the crystal, its elements and its likeliest competing phases: PET-MAD 1.6 and PET-OMATPES, which learned r²SCAN, and PET-OMat and MACE-MPA-0, which learned PBE. The first that suits it gives the values. None has dispersion or tells magnetic orders apart. For nine in ten dense, nonmagnetic crystals, volume was within 1% of r²SCAN's, and energy above competing phases within 25 meV per atom. ASE relaxes each structure, and our own scripts compare their energies. A gas is taken as a solid, with a fixed correction to r²SCAN's gas in the potentials that learned that functional."}, "notes": ["potential | learned from | space group | volume (Å³ per atom) | formation energy (eV per atom) | height above the lowest mixture (meV per atom)", "Fixed settings of the potentials' relaxations of a crystal and its competing phases, unless a run says otherwise: BFGS moves the atoms and the cell together, in steps of up to 0.15 Å, until the forces are under 0.003 eV/Å or ten energies in a row lie within 0.04 meV per atom. It stops after 300 steps, or fewer in a cell of over 20 atoms, and has then settled only if its energy moved by under 2 meV per atom in the last fifth of those steps."], "structure": {"cell": {"a": 6.403}, "sites": [["Ru", "8c", 0.25, 0.25, 0.25], ["Hf", "4a", 0, 0, 0], ["Sn", "4b", 0.5, 0.5, 0.5]], "relaxed_in": "r²SCAN", "starting_structure": "a calculated one from the Materials Project"}, "values": {"volume_in_a_learned_potential_at_its_own_relaxed_structure_in_Å³_per_atom": 16.29, "formation_energy_in_a_learned_potential_at_its_own_relaxed_structures_in_eV_per_atom": -0.685, "energy_above_competing_phases_in_a_learned_potential_at_its_own_relaxed_structures_in_meV_per_atom": -142}, "notes_on_the_results": {"notes": ["Learned potentials relaxed the crystal again, with its symmetry kept, so the structure and all values here come from their relaxations and not from DFT's. They give no moments and no gap. This is PET-MAD's structure.", "Relaxed Ru₂HfSn: space group Fm-3m, 4 atoms in the primitive cell, 16.29 Å³ per atom, 12.73 g/cm³", "{\"group\": \"Fm-3m\", \"cell\": {\"a\": 6.388}, \"sites\": [[\"Ru\", \"8c\", 0.25, 0.25, 0.25], [\"Hf\", \"4a\", 0, 0, 0], [\"Sn\", \"4b\", 0.5, 0.5, 0.5]]}", "Neighbours: Ru has 4 Hf at 2.77 Å, 4 Sn at 2.77 Å and 6 Ru at 3.19 Å. Hf has 8 Ru at 2.77 Å and 6 Sn at 3.19 Å. Sn has 8 Ru at 2.77 Å and 6 Hf at 3.19 Å.", "PET-MAD | r²SCAN | Fm-3m | 16.29 | −0.685 | −142", "PET-OMATPES | r²SCAN | Fm-3m | 16.39 | −0.697 | −142", "PET-OMat | PBE | Fm-3m | 16.70 | −0.602 | −111", "MACE-MPA-0 | PBE | Fm-3m | 16.44 | −0.641 | −136", "Each potential's energies are on its own scale. It relaxed the elements too, and the listed phases that were likeliest to compete: 4 compounds of other formulas. In PET-MAD the energy above these competing phases is −142 meV per atom, which is the height above the mixture.", "In PET-MAD, the lowest mixture is 60% Hf₅Ru₆Sn (structure by analogy, space group Immm), 33% Ru₂Sn₃ (from the Materials Project, space group P-4c2) and 7% elemental Ru (space group P6_3/mmc), by atoms. In PET-OMATPES, it is 60% Hf₅Ru₆Sn (structure by analogy, space group Immm), 33% Ru₂Sn₃ (structure by analogy, space group Pcca) and 7% elemental Ru (space group P6_3/mmc), by atoms. In PET-OMat and MACE-MPA-0, it is 60% Hf₅Ru₆Sn (structure by analogy, space group Immm), 29% Ru₃Sn₇ (from the Materials Project, space group Im-3m) and 11% elemental Ru (space group P6_3/mmc), by atoms.", "Relaxing the crystal took 2 steps in PET-MAD, 2 steps in PET-OMATPES (from PET-MAD's result), 3 steps in PET-OMat and 2 steps in MACE-MPA-0."]}, "run_times": {"this_calculation": ["The learned potentials MACE-MPA-0, PET-MAD, PET-OMat and PET-OMATPES, relaxation in each, 10 runs: from 18 s to 31 s (both of those: 2 atoms) on 4 vCPUs, summing to 4.0 min."]}}